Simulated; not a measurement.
{"formula": "RbMnUSe3", "space_group": "Cmcm", "property": "Bader charges", "method": {"name": "r²SCAN+rVV10, with Bader's analysis of the density", "program": "our DFT code", "known_error": "In our tests on over 100 crystals, our DFT code's and VASP's mean charges of an element differed by 0.01 e in the median, and by about 0.3 e at most, in perchlorates, where our DFT code's match a calculation with all the electrons."}, "notes": ["A Bader charge is not an oxidation state: in a salt it's usually smaller, and in an alloy it also counts how the atoms share the space.", "Our own script averages the atoms' charges, and gives any maximum of the density on a bond between two like atoms of a non-metal or metalloid to those atoms.", "Electrons between the atoms, as in an electride, count as an atom's unless the density has a maximum there.", "The values leave out spin–orbit coupling.", "The remaining notes are on the crystal's structure and ground state.", "A partly filled 5f shell has several states in r²SCAN, and a calculation can end in one that is up to 0.1 eV per atom above the lowest, with another gap and another ranking of the magnetic orders.", "The ground state's moments on uranium are the spins alone, without the orbital moments that spin–orbit coupling brings. The real moments on uranium, and their order, may be quite different, or they may vanish.", "r²SCAN puts the filled 5f levels of uranium too high and the empty ones too low, which can close a gap, and then makes its magnetic order unreliable.", "Without a U, r²SCAN+rVV10 can turn an insulating sulfide or selenide with moments into a metal, as r²SCAN did GaV₄S₈ in our tests, though most such metals had no gap in HSE06 either.", "r²SCAN+rVV10 can give a metal moments that are too large, or that the real one lacks, and can choose the wrong order."], "caution": "The crystal's structure or ground state is in some doubt; see the notes after the results.", "values": {"mean_charges_e": {"Rb": 0.82, "Mn": 0.94, "U": 1.84, "Se": -1.2}, "mean_basin_volumes_Å3": {"Rb": 28.2, "Mn": 14.5, "U": 21.6, "Se": 36.6}}, "structure": {"cell": {"a": 4.18, "b": 15.022, "c": 11.094}, "sites": [["Rb", "4c", 0, 0.2596, 0.25], ["Mn", "4c", 0, 0.5398, 0.25], ["U", "4a", 0, 0, 0], ["Se", "4c", 0, 0.9408, 0.25], ["Se", "8f", 0, 0.3717, 0.5608]], "relaxed_in": "r²SCAN+rVV10", "starting_structure": "a calculated one from the Open Quantum Materials Database"}, "ground_state": {"method": "r²SCAN+rVV10", "program": "our DFT code", "energy_above_hull_meV_per_atom": 10, "magnetic_order": "ferrimagnetic", "kind_of_order_is_decided_in_this_method": false}, "notes_on_the_results": {"notes": ["The remaining notes are on the crystal's structure and ground state.", "The magnetic order is undecided, since the lowest states are too close to rank with confidence."]}, "run_times": {"this_property": ["Our DFT code, r²SCAN+rVV10 single point with Bader charges (12 atoms, 288 k-points, spin-polarised): 2.4 min on 16 vCPUs (Intel Xeon)."]}}